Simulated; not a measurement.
{"formula": "Y4Mg3Ag10", "space_group": "Cmce", "property": "relaxed structure and formation energy", "method": {"name": "r²SCAN", "program": "dft", "known_error": "On alloys and other crystals with few anions or none in our tests, it missed measured formation enthalpies by 0.05 eV per atom and volumes by 1.5% on average. Its competing phases and elements may have used any of our builds. Put on one zero, their energies agreed within 0.13 meV per atom in nine of ten, but about one magnetic run in fifty ended in another state."}, "notes": ["A learned potential took the relaxation's first steps, and DFT finished it. No distortion of lower symmetry was looked for, except any that an order of spins or orbitals brings, so the crystal may be unstable against one.", "The hull is built from a list of measured and predicted phases of these elements, in the same method. Most of those were relaxed by a learned potential and then loosely by DFT, which in a few left the potential's cell as it was.", "In our tests the cohesive energies of 22 transition metals missed by 0.4 eV per atom on average, and a compound carries its elements' errors in proportion.", "The states at the Fermi level are averaged over about 0.1 eV.", "A label such as Y1 counts that element's sites, in the structure's order.", "The formation energy is relative to hcp Y (ferromagnetic in r²SCAN, unlike the real metal; the moments lower that metal by about 40 meV per Y atom), hcp Mg and fcc Ag.", "Our list of phases has no other structure of this formula, so none was compared."], "structure": {"cell": {"a": 13.736, "b": 10.05, "c": 10.159}, "sites": [["Y", "8d", 0.3006, 0, 0], ["Y", "8f", 0, 0.1963, 0.2976], ["Mg", "4a", 0, 0, 0], ["Mg", "8e", 0.25, 0.2312, 0.25], ["Ag", "8f", 0, 0.0974, 0.5964], ["Ag", "16g", 0.1396, 0.2063, 0.0204], ["Ag", "16g", 0.1404, 0.0289, 0.794]], "relaxed_in": "r²SCAN", "before_relaxation": {"source": "a calculated one from the Materials Cloud three-dimensional crystals database, as copied in the data set Massive Atomic Diversity", "space_group": "Cmce", "cell": {"a": 13.579, "b": 9.949, "c": 10.05}, "sites": [["Y", "8d", 0.3018, 0, 0], ["Y", "8f", 0, 0.1952, 0.2987], ["Mg", "4a", 0, 0, 0], ["Mg", "8e", 0.25, 0.231, 0.25], ["Ag", "8f", 0, 0.0983, 0.5972], ["Ag", "16g", 0.1402, 0.2062, 0.0199], ["Ag", "16g", 0.1409, 0.0285, 0.7942]]}}, "values": {"formation_energy_eV_per_atom": -0.298, "energy_above_hull_meV_per_atom": 0, "cohesive_energy_eV_per_atom": 3.26, "band_gap_eV": 0.0, "states_at_fermi_level_per_eV_per_atom": 0.53, "unenhanced_sommerfeld_coefficient_mJ_per_K2_per_mol_of_atoms": 1.25, "density_g_per_cm3": 7.14, "volume_Å3_per_atom": 20.62, "magnetic_order": "none", "dimensions_of_bonding": 3, "is_polar": false, "nearest_neighbours_Å": {"Ag–Ag": 2.77, "Mg–Ag": 2.79, "Y–Ag": 2.91}, "neighbours": {"Y1": "10 Ag at 3.04 to 3.11 Å and 2 Mg at 3.51 Å", "Y2": "11 Ag at 2.91 to 3.41 Å and 2 Mg at 3.49 Å", "Mg1": "8 Ag (4 at 2.83 and 4 at 2.86 Å) [distorted cube]", "Mg2": "8 Ag at 2.79 to 3.20 Å and 4 Y (2 at 3.49 and 2 at 3.51 Å)", "Ag1": "5 Ag (1 at 2.77, 2 at 2.86 and 2 at 2.87 Å) and 5 Y at 2.91 to 3.19 Å", "Ag2": "3 Mg (1 at 2.79, 1 at 2.83 and 1 at 3.20 Å), 4 Ag at 2.86 to 3.19 Å and 4 Y at 3.04 to 3.41 Å", "Ag3": "3 Mg (1 at 2.86, 1 at 2.88 and 1 at 3.05 Å), 4 Ag at 2.87 to 3.14 Å and 4 Y at 3.05 to 3.37 Å"}, "shortest_distances_of_other_pairs_Å": {"Y–Y": 3.95}, "lowest_mixture_of_other_formulas": [{"formula": "YAg2", "space_group": "I4/mmm", "share_of_atoms": 0.529, "formation_energy_eV_per_atom": -0.315, "structure_is_from": "the Materials Project"}, {"formula": "MgAg", "space_group": "Pm-3m", "share_of_atoms": 0.235, "formation_energy_eV_per_atom": -0.211, "structure_is_from": "the Materials Project"}, {"formula": "YMgAg2", "space_group": "Fm-3m", "share_of_atoms": 0.235, "formation_energy_eV_per_atom": -0.294, "structure_is_from": "the Materials Project"}], "energy_above_that_mixture_meV_per_atom": -12}, "notes_on_the_results": {"notes": ["The relaxed crystal is itself among the listed phases, one built by analogy with a form of La₄Mg₃Ag₁₀.", "No lower state came from starting with parallel or opposed spins."]}, "run_times": {"relaxation_and_ground_state": ["The learned potential PET-MAD, first guess at the structure, which DFT may not use (34 atoms): 13 s on 4 vCPUs (Intel Xeon).", "r²SCAN single point, 6 runs (34 atoms): from 20 s (48 k-points, light settings) to 57 s (128 k-points) on 4 vCPUs, summing to 4.0 min.", "r²SCAN single point, 6 runs (spin-polarised, light settings): from 17 s to 96 s (both of those: 34 atoms, 48 k-points) on 16 vCPUs, summing to 3.6 min.", "r²SCAN relaxation (34 atoms, 60 k-points, 4 steps): 20 s on 16 vCPUs (AMD EPYC).", "r²SCAN single point with band energies (34 atoms, 60 k-points, bands at 76 k-points): 50 s on 16 vCPUs (AMD EPYC).", "Together these used 93 vCPU-minutes."]}}